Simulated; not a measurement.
{"formula": "CaCeFeN3", "space_group": "P2_1/m", "property": "effective masses", "method": {"name": "r²SCAN without spin–orbit coupling or phonons, as the bare bands' conductivity masses, averaged over each edge's carriers at 300 K", "program": "The DFT code and BoltzTraP2 26.3.1"}, "notes": ["A carrier's mass is the harmonic mean over directions.", "The distance to the next band is the least at one k-point, among the states within 0.1 eV of the edge.", "The masses are averaged over magnetic domains.", "The moments are held in their order, which a real crystal may have lost at 300 K. Another order, even of nearly the same energy, can halve or double a heavy mass.", "The magnetic cell is 4 times as large as the crystal's primitive cell. That folds the bands, so the next band can be the same one, brought from another wavevector.", "The remaining notes are on the crystal's structure and ground state.", "r²SCAN can choose the wrong magnetic order, or give one to a crystal that really has none."], "caution": "Some of these results are doubtful; see the notes after them.", "structure": {"cell": {"a": 7.052, "b": 3.479, "c": 7.595, "beta": 95.51}, "sites": [["Ca", "2e", 0.1515, 0.25, 0.1639], ["Ce", "2e", 0.6319, 0.25, 0.1751], ["Fe", "2e", 0.0788, 0.25, 0.5939], ["N", "2e", 0.1222, 0.25, 0.8404], ["N", "2e", 0.5911, 0.25, 0.8726], ["N", "2e", 0.8333, 0.25, 0.4745]], "relaxed_in": "r²SCAN", "starting_structure": "a calculated one from the Alexandria database"}, "values": {"electron_mass_mₑ": 8.4, "electron_masses_by_direction_mₑ": {"along c": 4.3, "along b": 14, "normal to the bc plane": 19}, "electron_density_of_states_mass_mₑ": 5.7, "effective_density_of_conduction_states_at_300_K_per_cm3": 3.4e+20, "distance_to_the_next_conduction_band_of_its_spin_eV": 0.14, "hole_mass_mₑ": 6.5, "hole_masses_by_direction_mₑ": {"along b": 4.2, "at 7° from [101]": 5.0, "at 11° from [10−1]": 46}, "hole_density_of_states_mass_mₑ": 5.8, "effective_density_of_valence_states_at_300_K_per_cm3": 3.5e+20, "distance_to_the_next_valence_band_of_its_spin_eV": 0.12}, "ground_state": {"method": "r²SCAN", "program": "dft", "energy_above_hull_meV_per_atom": 97, "magnetic_order": "antiferromagnetic"}, "notes_on_the_results": {"notes": ["The gap of these bands, 0.32 eV, is well under HSE06's, 1.06, but HSE06 can overstate the gaps of such compounds, so either may be the nearer.", "The real crystal may be a metal, without these band edges.", "The conduction band may be cerium's 4f, which r²SCAN misplaces.", "The remaining notes are on the crystal's structure and ground state.", "A non-collinear magnetic order, of which none was calculated, is likely to be lower.", "In its magnetic order, a distortion strains the crystal by up to 0.3% and shifts atoms by up to 0.04 Å, which is averaged out in the structure that is given.", "Without a U, the gap in r²SCAN of a compound with moments on an open d shell can be several times too narrow."], "on_the_method": {"known_error": "We have no test on magnets or on bands as narrow as its electrons' and holes', whose masses depend strongly on the functional, and whose real carriers often hop as small polarons."}}, "run_times": {"this_property": ["r²SCAN single point with band energies, 8 runs (48 atoms, 54 k-points, spin-polarised): from 46 s (bands at 37 k-points) to 6.3 min (bands at 160 k-points) on 16 vCPUs, summing to 30 min.", "BoltzTraP2, band interpolation and Boltzmann transport (48 atoms, 30 bands, 288 irreducible k-points): 10 s on 4 vCPUs (AMD EPYC).", "Together these used 8.0 vCPU-hours."]}}